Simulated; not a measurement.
{"formula": "Sr2NF", "space_group": "Fd-3m", "property": "point defect", "of": {"defect": "N vacancy"}, "method": {"name": "r²SCAN supercell at one k-point, searched from several starting structures in PBEsol, corrected for its size, and set against HSE06's band edges", "program": "VASP 6.6.1, with our DFT code for the band edges and the permittivity, and pydefect 0.10.1 for the correction", "known_error": "Seven anion vacancies' levels were 0.6 eV from measured ones on average; formation energies were 0.5 eV off for Schottky and Frenkel pairs, nearly all in halides, and a like calculation of neutral oxygen vacancies was 0.8 eV off."}, "notes": ["Charges from +3 to +1 were calculated, in a supercell of 64 atoms whose images lie 10.6 Å apart. There, at one mean-value k-point, away from Γ, VASP relaxed five defect structures with PBEsol, and then, with r²SCAN, the best at each charge that the defect held. A relaxation stops, often at its first step in the second functional, once it is predicted to gain under 4 meV more in the first or 8 meV in the second, and that gain is counted. One that runs out of steps may have up to 50 meV left. The size correction (after Kumagai and Oba) uses a static permittivity of 21.", "The remaining notes are on the crystal's structure and ground state.", "The gap in r²SCAN is typically 20 to 30% too narrow, by our tests."], "caution": "Some of these results are doubtful; see the notes after them.", "structure": {"origin_choice": 2, "cell": {"a": 10.644}, "sites": [["Sr", "32e", 0.2411, 0.2411, 0.2411], ["N", "16c", 0, 0, 0], ["F", "16d", 0.5, 0.5, 0.5]], "relaxed_in": "r²SCAN", "starting_structure": "a calculated one from the Open Quantum Materials Database"}, "values": {"host_band_gap_eV": 2.45, "stable_charges": null, "transition_levels": [{"charges": "+3/+2", "above_valence_band_eV": 0.1, "below_conduction_band_eV": 2.34}, {"charges": "+2/+1", "above_valence_band_eV": 1.31, "below_conduction_band_eV": 1.14}, {"charges": "+1/0", "above_valence_band_eV": null, "below_conduction_band_eV": null}], "formation_energy_with_fermi_level_at_valence_band_top_eV": {"+3": -2.13, "+2": -2.03, "+1": -0.72, "0": 1.72}, "formation_energy_with_fermi_level_in_mid_gap_eV": 0.42, "growth_for_these_energies": {"favours_the_defect": "most", "chemical_potentials_from_elements_at_0_K_eV": {"N": -1.53}, "in_equilibrium_with": ["solid SrF₂ from the Materials Project", "solid Sr₂N from the Materials Project"]}, "opposite_growth": {"chemical_potentials_from_elements_at_0_K_eV": {"N": -1.03}, "in_equilibrium_with": ["N₂ gas at 1000 K and 1 bar"], "adds_to_formation_energy_eV": 0.51}, "unpaired_electrons": {"+3": 0, "+2": 1, "+1": 0}, "capture_of_a_carrier": {"charge_before": 1, "captures": "hole", "zero_phonon_line_eV": 1.31, "relaxation_energy_eV": 0.51, "mean_phonon_energy_meV": 39, "huang_rhys_factor": 13.0, "classical_barrier_to_nonradiative_capture_eV": 0.32, "emission_peak_if_radiative_eV": 0.8, "emission_width_at_300_K_eV": 0.42}}, "ground_state": {"method": "r²SCAN", "program": "our DFT code", "energy_above_hull_meV_per_atom": 0, "magnetic_order": "none"}, "notes_on_the_results": {"notes": ["Aligned by the mean electrostatic potential, HSE06's valence-band top lies 0.51 eV below r²SCAN's, and its conduction-band bottom 0.18 eV above r²SCAN's, whose gap is 1.76 eV with the supercell's settings. Unless it is said below, a deep level stays put while those edges move, so its depth changes by that edge's shift.", "The level (+1/0) is shallow: no supercell had that charge, and a hydrogen-like model with a calculated band mass of 0.41 free-electron masses binds it by roughly 0.013 eV.", "At a charge of +3, its 6 nearest Sr (at first 2.57 Å away) move about 0.25 Å outwards. At a charge of +2, with one unpaired electron and 71% of the atoms' spin on six Sr and two N, its 6 nearest Sr (at first 2.57 Å away) move about 0.2 Å outwards. At a charge of +1, its 6 nearest Sr (at first 2.57 Å away) move about 0.15 Å outwards.", "At a charge of +1 the defect can capture a hole from the valence-band top, which frees 1.31 eV. The atoms then move, by 1.6 amu^½ Å in mass-weighted distance, and give 0.51 eV to phonons, so the emission peaks at 0.80 eV. Of that relaxation, 0.29 eV is the correction for the cell's size, mostly for the ions' polarisation beyond it. The motion and its forces are only those within the cell. By the forces that set off that motion, the phonons' mean energy is 39 meV, and so the Huang–Rhys factor is 13. That makes the band 0.33 eV wide at half its height in the cold, and 0.42 eV at 300 K. The two states' parabolas cross 0.32 eV up, which is the classical barrier to capture without light. Any error in HSE06's gap passes into these energies. Stiff modes rule the phonons' mean energy, so the Huang–Rhys factor is a lower bound. The hole is taken from its band's edge, though by this method it first traps itself in this crystal, by 0.45 eV, which would lower the zero-phonon line by as much. In our tests in GaN, this method's emission peaks were 0.15 to 0.9 eV too low.", "No run was made at a charge of 0, so a deeper state there isn't ruled out. No run was made at a negative charge, since the search stops where PBEsol shows no level of the defect's own for more electrons, so such a state isn't ruled out. That near the valence-band top, and at so high a charge, (+3/+2) may not lie in the gap at all, given the error of the correction for the cell's size. No search was made for a distortion that traps its electron on the host's atoms, and one so light is taken to stay free.", "A separate search, for the crystal's doping limits, found this defect lower, with a formation energy at the valence-band top of 5.85 eV at a charge of −2. So which charges are stable isn't settled, nor is any level or energy that this undercuts. With the Fermi level at the valence-band top, F on N's site and a distant vacancy of F together cost 1.0 eV less, so there this vacancy may turn into such a pair.", "These numbers aren't settled, and are only for information. The charges that came out stable are +3, +2, +1 and 0. Counted from the valence-band top, the runs put the level (+1/0) at 2.44 eV.", "F₂ and N₂ are taken as no richer than at 1000 K and 1 bar, and all else is at 0 K. With the Fermi level less than 1.01 eV above the valence-band top its energy is below zero, so it would form until it had pushed the Fermi level back.", "The level (+3/+2) lies inside r²SCAN's own valence band, and would leave the gap if it moved with that edge to HSE06's. By this method, the last hole at a charge of +3 is bound hardly more deeply, if at all, than one that traps itself in the perfect crystal, which gains 0.45 eV with its self-interaction avoided. So it may belong or pass to the host, and that charge may not be stable. HSE06 often makes so wide a gap too narrow, by a few tenths of an eV or, in the widest, by over 2 eV, so levels may lie further from one edge or both than is given, and one just inside the true gap may be missed. The edges' error also passes into the formation energies of charged states, and of those with a shallow or localised carrier.", "Another form of this crystal is 2 meV per atom lower, so this one may be unstable to a distortion that this supercell can't hold."]}, "run_times": {"this_property": ["Our DFT code, r²SCAN single point (16 atoms, 3×3×3 k-mesh): 6 s on 4 vCPUs (AMD EPYC).", "Our DFT code, HSE06 single point with band energies (16 atoms, 3×3×3 k-mesh, bands at 2 k-points): 37 s on 16 vCPUs (AMD EPYC).", "Our DFT code, r²SCAN single point with band energies (16 atoms, 4×4×4 k-mesh, bands at 4 k-points): 9 s on 4 vCPUs (AMD EPYC).", "Our DFT code, r²SCAN DFPT Γ-point phonons, permittivity and Born charges with their ground state (16 atoms, 4×4×4 k-mesh, further k-points of its own for the field's response): 23 s on 16 vCPUs (AMD EPYC).", "pydefect, finite-size charge corrections, 10 runs: 2 to 3 s each on 4 vCPUs (AMD EPYC), summing to 25 s.", "Its runs, timed or not, include those on the perfect crystal, and any on an element, but not those behind its hull of competing phases."]}}